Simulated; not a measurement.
{"material": "amorphous SiO₂/largely crystalline HfO₂ with an oxide layer of 75% Ba and 25% V", "family": "dipole layers between amorphous silica and largely crystalline hafnia", "design": {"dopant": "V", "codopant": "Ba", "share": 75}, "added_cations_1e14_per_cm2": {"Ba": 5.44, "V": 1.81}, "method": "Learned potentials made this structure. NEP89 quenched the two films, and PET-MAD relaxed them, and then, with every mass set to 25 u, melted the middle of the stack at 5000 K, held it at 3200 K for 4.5 ps, cooled it to 1400 K in 9 ps and then to 100 K, and relaxed it. r²SCAN at 500 eV (PAW, Γ point, dipole correction) then relaxed it for up to 12 steps, towards 0.12 eV/Å. Atoms tagged 0 stayed where the potentials put them, and those tagged 2 moved as one body. The undoped stacks' and crystalline oxides' values were calculated beforehand in the DFT code, with the same PAW files. A threshold shift is the vacuum step of a blank, which is the same stack with a layer of HfO₂, less this stack's.", "check_against_measurements": "This method missed its check: for six elements, differences between mean shifts were 0.32 V off, where 0.25 was allowed and predicting no change gives 0.44. That supports a large change's direction, and not its size. The other quantities are unchecked. No measured shift was compared for Ba. No measured shift was compared for V.", "limits": "There is no silicon channel, gate metal or fixed charge, and the layer was put at the interface by hand. The potentials have no explicit long-range electrostatics. PET-MAD's energies favour large dipoles more than r²SCAN's do, so it probably exaggerates differences between layers. The slab's free faces can set its gap. The melt's height is fixed by an assumed volume for each oxide, which the added thickness mostly repeats.", "note": "This is one small glass. Its step scatters from glass to glass by 0.6 to 1.2 V, depending on the layer, so only the mean of many is a prediction. A state's shares are as the DFT code divides it among the atoms, and another division would give other shares.", "zero_of_the_shifts": "The blank only adds HfO₂ to HfO₂, which should shift nothing, yet its vacuum step lies 0.26 ± 0.05 V from that of the stack with no layer, for an unknown cause. So the zero of these shifts is unsure by about that much, and those from the blank were mostly more negative than the measured ones.", "threshold_shift_of_all_cells_V": {"mean": -1.229, "standard_error": 0.091, "cells": 128, "mean_from_the_stack_with_no_layer": -0.965}, "r2SCAN": {"vacuum_step_hafnia_less_silica_eV": -1.493, "slab_gap_eV": 1.796, "highest_filled_state_shares": {"Si": 0.04, "O": 0.94, "Hf": 0.0, "Ba": 0.01, "V": 0.0}, "lowest_empty_state_shares": {"Si": 0.01, "O": 0.28, "Hf": 0.01, "Ba": 0.0, "V": 0.7}, "threshold_shift_V": -0.36, "largest_force_left_eV_per_angstrom": 0.09, "dopants": {"Ba": {"effective_coordination_number": 6.52, "oxygen_bond_angstrom": 2.801, "share_of_its_oxygens_on_Si": 0.75, "share_of_its_oxygens_on_Hf": 0.38}, "V": {"effective_coordination_number": 3.97, "oxygen_bond_angstrom": 1.726, "share_of_its_oxygens_on_Si": 0.25, "share_of_its_oxygens_on_Hf": 0.5}}, "Si_O_Si_bridges": 39, "oxygens_on_one_Si": 18, "O_O_bonds": 0}, "structure_from_the_learned_potentials": {"cell_angstrom": [10.5, 10.5, 29.0], "elements": "Si Si Si O O O O O Si O O O O O O O O O Si O Si O O O Si O O O O O Si O Si O O Si Si O Si Si Si O O O Si O O O Si O O Si O Si Si O O O O O O O O Si O O O Si Si O Si Si Hf O O Hf Hf O Hf O O O O O O Hf O Hf O Hf Hf O O Hf Hf O O O O Hf O O Hf O O O O Hf Hf Hf O Hf O O O O O Hf O O O O O Hf O Hf Hf O Hf O O O Hf O Hf O O O O O Hf O O O Ba O O Ba O O O V O O O V Ba Ba O O O Ba Ba", "tags": "1010001100100101101101001010101101011000111101100110110100011001010110001221222122211212222212121222111211211122111121211121212211112222212111211111111111111111111", "positions_angstrom": [[6.352, 9.364, 10.189], [5.356, 6.507, 5.634], [5.562, 1.546, 8.956], [4.18, 5.397, 5.473], [1.628, 4.806, 5.401], [1.114, 8.47, 7.568], [6.27, 2.394, 12.613], [5.727, 3.403, 16.818], [8.049, 5.33, 5.845], [6.78, 2.412, 8.298], [5.359, 7.834, 15.669], [6.089, 2.103, 5.781], [2.906, 4.525, 7.697], [3.865, 3.513, 12.601], [0.042, 10.028, 5.769], [2.827, 10.442, 15.637], [6.268, 0.114, 9.203], [6.75, 5.894, 5.04], [3.033, 5.554, 8.965], [4.145, 8.877, 13.546], [1.043, 8.726, 5.975], [5.616, 8.053, 9.497], [2.514, 9.02, 5.416], [9.442, 9.755, 8.102], [0.3, 1.727, 9.341], [4.476, 9.098, 7.32], [0.714, 10.103, 12.584], [7.927, 3.803, 6.354], [0.081, 10.316, 15.09], [8.487, 1.21, 6.55], [0.387, 4.625, 10.126], [1.45, 0.876, 10.238], [0.017, 8.71, 8.725], [0.3, 4.755, 11.747], [3.513, 2.834, 5.76], [1.406, 10.011, 11.08], [5.491, 8.071, 14.07], [0.571, 7.324, 5.315], [4.574, 1.642, 6.133], [4.758, 7.742, 8.154], [4.788, 2.336, 11.995], [9.402, 1.527, 10.029], [4.909, 2.099, 10.34], [5.466, 9.758, 11.495], [0.358, 5.767, 5.754], [0.873, 3.244, 9.515], [0.629, 8.938, 10.184], [5.62, 6.753, 7.216], [9.351, 6.058, 8.28], [1.542, 5.703, 9.735], [9.358, 5.004, 9.536], [4.083, 9.208, 5.739], [4.087, 5.295, 10.11], [10.046, 4.454, 13.214], [9.804, 0.37, 6.973], [9.563, 7.432, 9.05], [4.896, 7.964, 5.014], [0.142, 5.61, 7.375], [4.504, 1.344, 7.738], [3.916, 0.98, 12.622], [3.7, 4.749, 15.774], [0.369, 1.413, 7.677], [4.37, 0.25, 5.315], [4.091, 3.735, 16.945], [9.456, 5.36, 5.019], [9.363, 8.403, 13.668], [3.315, 7.041, 8.32], [0.308, 9.183, 13.933], [4.096, 9.906, 12.281], [8.207, 6.273, 7.166], [3.06, 4.377, 6.073], [7.349, 2.369, 6.762], [6.816, 7.24, 17.165], [9.933, 5.162, 23.929], [6.437, 7.969, 23.985], [7.926, 10.257, 19.864], [1.187, 9.12, 23.554], [9.935, 10.412, 23.931], [8.184, 3.87, 23.558], [9.264, 9.252, 18.815], [1.185, 7.651, 22.163], [1.184, 5.126, 21.971], [2.934, 5.163, 23.925], [9.946, 2.887, 13.416], [2.929, 6.02, 20.309], [2.935, 1.287, 22.455], [8.181, 1.065, 18.239], [8.187, 9.12, 23.558], [6.432, 2.72, 23.986], [6.434, 1.284, 22.46], [1.184, 3.871, 23.553], [8.183, 2.399, 22.172], [6.352, 3.955, 19.749], [2.936, 6.537, 22.455], [8.146, 5.096, 19.845], [4.693, 10.376, 21.973], [7.497, 9.186, 16.775], [2.936, 7.973, 23.981], [4.69, 5.127, 21.973], [4.685, 3.87, 23.556], [2.905, 0.809, 20.315], [0.974, 5.963, 18.121], [10.217, 7.433, 18.604], [8.186, 7.65, 22.169], [6.527, 6.35, 20.427], [1.232, 3.195, 18.801], [8.184, 5.123, 21.975], [9.529, 10.115, 16.825], [9.655, 6.796, 14.835], [1.201, 10.449, 19.702], [4.688, 7.651, 22.167], [9.933, 1.284, 22.458], [10.022, 8.064, 16.587], [8.399, 3.665, 18.194], [7.844, 6.394, 15.694], [5.226, 6.505, 18.065], [8.184, 10.374, 21.976], [6.641, 2.542, 18.403], [6.434, 5.161, 23.932], [9.943, 0.993, 20.324], [6.465, 1.214, 20.315], [5.36, 0.41, 15.863], [1.183, 10.376, 21.971], [9.925, 2.468, 18.847], [9.938, 7.972, 23.981], [4.756, 0.032, 19.739], [4.689, 9.12, 23.556], [1.183, 2.399, 22.164], [1.192, 4.903, 19.805], [8.283, 6.554, 18.394], [0.402, 0.687, 17.89], [9.993, 6.361, 20.33], [6.436, 6.534, 22.459], [4.686, 2.401, 22.166], [9.934, 6.535, 22.457], [6.436, 10.41, 23.934], [2.936, 10.413, 23.924], [8.089, 0.715, 15.411], [2.933, 2.723, 23.979], [3.272, 2.284, 16.615], [4.808, 5.432, 19.74], [3.475, 9.912, 18.11], [9.935, 2.722, 23.983], [9.814, 3.874, 20.275], [2.865, 7.208, 16.625], [2.876, 9.388, 11.35], [7.767, 8.985, 10.762], [1.912, 2.207, 14.241], [6.689, 9.257, 13.979], [5.053, 1.296, 18.256], [6.29, 9.238, 19.439], [6.824, 10.145, 15.483], [1.19, 7.902, 14.363], [8.72, 5.422, 13.299], [0.435, 5.227, 14.374], [3.774, 0.56, 16.798], [7.571, 6.58, 11.244], [8.407, 0.89, 12.174], [3.837, 4.164, 18.481], [1.273, 8.59, 19.256], [5.699, 6.762, 13.183], [3.05, 5.932, 12.28], [6.286, 4.34, 14.39]]}, "structure_after_r2SCAN": {"cell_angstrom": [10.5, 10.5, 29.0], "elements": "Si Si Si O O O O O Si O O O O O O O O O Si O Si O O O Si O O O O O Si O Si O O Si Si O Si Si Si O O O Si O O O Si O O Si O Si Si O O O O O O O O Si O O O Si Si O Si Si Hf O O Hf Hf O Hf O O O O O O Hf O Hf O Hf Hf O O Hf Hf O O O O Hf O O Hf O O O O Hf Hf Hf O Hf O O O O O Hf O O O O O Hf O Hf Hf O Hf O O O Hf O Hf O O O O O Hf O O O Ba O O Ba O O O V O O O V Ba Ba O O O Ba Ba", "tags": "1010001100100101101101001010101101011000111101100110110100011001010110001221222122211212222212121222111211211122111121211121212211112222212111211111111111111111111", "positions_angstrom": [[6.437, 9.306, 10.134], [5.356, 6.507, 5.634], [5.601, 1.477, 8.925], [4.18, 5.397, 5.473], [1.628, 4.806, 5.401], [1.114, 8.47, 7.568], [6.315, 2.268, 12.532], [5.765, 3.211, 16.539], [8.049, 5.33, 5.845], [6.78, 2.412, 8.298], [5.404, 7.842, 15.504], [6.089, 2.103, 5.781], [2.906, 4.525, 7.697], [3.92, 3.448, 12.504], [0.042, 10.028, 5.769], [2.979, 10.259, 15.237], [6.372, 0.058, 9.126], [6.75, 5.894, 5.04], [3.089, 5.551, 8.964], [4.229, 8.779, 13.332], [1.043, 8.726, 5.975], [5.549, 8.057, 9.513], [2.514, 9.02, 5.416], [9.442, 9.755, 8.102], [0.379, 1.728, 9.309], [4.476, 9.098, 7.32], [0.943, 10.145, 12.453], [7.927, 3.803, 6.354], [0.336, 10.198, 14.906], [8.487, 1.21, 6.55], [0.427, 4.602, 10.08], [1.595, 0.893, 10.101], [0.017, 8.71, 8.725], [0.376, 4.602, 11.702], [3.513, 2.834, 5.76], [1.567, 10.026, 10.932], [5.532, 7.95, 13.894], [0.571, 7.324, 5.315], [4.574, 1.642, 6.133], [4.758, 7.742, 8.154], [4.826, 2.247, 11.934], [9.521, 1.499, 10.057], [4.933, 2.022, 10.289], [5.624, 9.853, 11.433], [0.358, 5.767, 5.754], [0.921, 3.253, 9.419], [0.666, 8.961, 10.155], [5.62, 6.753, 7.216], [9.351, 6.058, 8.28], [1.616, 5.673, 9.767], [9.386, 4.988, 9.525], [4.083, 9.208, 5.739], [4.215, 5.336, 10.066], [9.947, 4.378, 13.068], [9.804, 0.37, 6.973], [9.594, 7.421, 9.035], [4.896, 7.964, 5.014], [0.142, 5.61, 7.375], [4.504, 1.344, 7.738], [3.934, 0.911, 12.543], [3.723, 4.574, 15.506], [0.369, 1.413, 7.677], [4.37, 0.25, 5.315], [4.119, 3.514, 16.633], [9.456, 5.36, 5.019], [9.517, 8.467, 13.467], [3.315, 7.041, 8.32], [0.526, 9.099, 13.702], [4.194, 9.867, 12.128], [8.207, 6.273, 7.166], [3.06, 4.377, 6.073], [7.349, 2.369, 6.762], [6.783, 7.211, 17.048], [10.006, 4.844, 23.545], [6.51, 7.651, 23.6], [8.038, 10.003, 19.483], [1.26, 8.802, 23.169], [10.008, 10.094, 23.546], [8.257, 3.552, 23.174], [9.486, 9.034, 18.559], [1.258, 7.332, 21.778], [1.256, 4.808, 21.587], [3.007, 4.845, 23.54], [9.784, 2.826, 13.329], [2.996, 5.774, 19.953], [3.008, 0.969, 22.07], [8.293, 0.818, 17.873], [8.26, 8.801, 23.173], [6.505, 2.402, 23.601], [6.507, 0.965, 22.076], [1.257, 3.552, 23.168], [8.256, 2.081, 21.787], [6.425, 3.676, 19.403], [3.009, 6.219, 22.07], [8.226, 4.838, 19.453], [4.766, 10.058, 21.588], [7.654, 9.062, 16.479], [3.009, 7.655, 23.596], [4.763, 4.809, 21.589], [4.758, 3.552, 23.171], [2.971, 0.43, 19.887], [1.039, 5.705, 17.74], [10.3, 7.165, 18.221], [8.259, 7.332, 21.784], [6.604, 6.074, 20.037], [1.291, 2.976, 18.349], [8.257, 4.805, 21.59], [9.671, 9.93, 16.505], [9.511, 6.761, 14.523], [1.222, 10.108, 19.358], [4.76, 7.333, 21.782], [10.006, 0.966, 22.073], [10.12, 7.886, 16.25], [8.464, 3.429, 17.84], [7.774, 6.422, 15.452], [5.204, 6.296, 17.757], [8.257, 10.056, 21.591], [6.706, 2.286, 18.052], [6.507, 4.842, 23.547], [9.987, 0.744, 19.97], [6.546, 0.874, 19.935], [5.536, 0.346, 15.497], [1.256, 10.058, 21.586], [10.009, 2.23, 18.493], [10.011, 7.654, 23.596], [4.833, -0.288, 19.308], [4.762, 8.802, 23.171], [1.256, 2.081, 21.779], [1.288, 4.644, 19.403], [8.342, 6.354, 18.053], [0.528, 0.469, 17.592], [10.074, 6.097, 19.945], [6.509, 6.216, 22.074], [4.758, 2.083, 21.781], [10.007, 6.217, 22.072], [6.508, 10.092, 23.549], [3.009, 10.095, 23.539], [8.275, 0.508, 15.05], [3.006, 2.405, 23.594], [3.367, 2.06, 16.26], [4.862, 5.152, 19.391], [3.771, 9.559, 17.62], [10.008, 2.404, 23.598], [9.913, 3.617, 19.909], [2.887, 7.096, 16.346], [3.043, 9.379, 11.098], [7.775, 8.707, 10.672], [1.872, 2.092, 14.021], [6.816, 9.025, 13.736], [5.068, 1.103, 17.959], [6.444, 8.926, 18.884], [6.974, 9.985, 15.184], [1.411, 7.8, 13.98], [8.65, 5.391, 12.976], [0.273, 5.174, 14.261], [3.935, 0.339, 16.395], [7.044, 6.182, 10.859], [8.445, 0.698, 12.088], [3.851, 3.904, 18.182], [1.444, 8.3, 18.768], [5.635, 6.598, 13.062], [2.964, 5.85, 12.318], [6.343, 4.25, 14.212]]}, "run_times": ["melt and quench of 2 cells with the learned potential PET-MAD, 64 runs (163 atoms): 2,195 to 5,053 s each on 4 vCPUs (AMD EPYC, Intel Xeon).", "r²SCAN relaxation, 128 runs (163 atoms): 127 to 901 s each on 16 vCPUs (AMD EPYC, Intel Xeon).", "HSE06 single point, 4 runs (163 atoms): 440 to 866 s each on 16 vCPUs (AMD EPYC, Intel Xeon)."]}